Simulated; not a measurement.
{"step": "MoI4* → MoI3* + I*", "covered_by": "N(CH3)2*, 5 in the cell, or 4.0 a nm²", "face": "tetragonal MoSi₂(112)", "about": "Part of a network of reactions for the thermal atomic layer deposition of MoSi2 on itself. The slab was cut from the crystal at rev-vdW-DF2's lattice (a = 3.215, c = 7.867 Å), and is 8.3 Å thick, with its lowest 57% of atoms held and Si outermost. In rev-vdW-DF2 it had the lowest surface energy of 19 endings of 9 low-index faces that aren't polar, each in its smallest cell, at chemical potentials midway between those of the film's equilibria with its two neighbouring solids. In rev-vdW-DF2's tests of this slab with Cl, CO and an adatom, a finer k-mesh than the energies' moved an energy of adsorption by up to 0.02 eV (1.8%), a wider cell (where the site was the same) by 0.03 eV (2.3%), and more held layers by 0.09 eV (7.4%), where the percentages are of those energies' mean size. Its outer atoms shift off their symmetric places, in patterns that lie within 0.02 eV a cell of one another. The film is taken to be this form of the crystal, though it may grow in another, or be amorphous.", "method": "Plane-wave PAW DFT in our DFT code. rev-vdW-DF2 made the structures and vibrations, from starts that learned potentials proposed, and r²SCAN+rVV10, optB88-vdW and RPBE are single points on those structures. optB88-vdW is close kin to rev-vdW-DF2, so their agreement shows little. RPBE has no dispersion, so it binds large fragments too weakly, to the slab and to each other. A star marks what is adsorbed. Energies are electronic, with no zero-point energy unless they say so. PET-MAD ran with D3 dispersion. The slab is Mo24Si60, with its lowest 48 atoms held, in a cell of 1.24 nm² by 27.5 Å, with a dipole correction. Its k-mesh is 2×2 shifted for structures and 3×3 for energies, which are extrapolated from a Gaussian smearing of 0.2 eV. Each energy had a search for lower electronic states. rev-vdW-DF2's also tested for a magnet, and the other methods have spin only where it found one. In a bond or a structure the slab's atoms are marked (s) and the layer's (l), and z is from the slab's highest atom under the layer alone. Atoms count as bonded within 1.22 times the sum of their covalent radii plus 0.1 Å, and hollows of different stacking aren't told apart. Wavenumbers are with the slab held still, so by the reduced mass the stretch of a bond to one of its atoms is too low, by up to about half where that atom is much the lighter. The layer is held still too, so the stretch of a heavy atom's bond to one of its light atoms can be several times too low. The layer's copies are spectators, and whatever the equation names is added to them. Every structure has that same count, which stay whole on the slab but are arranged anew, and its energy is taken against the layer alone, as its own search arranged it, which needn't be the lowest way. What is added can squeeze the spectators into the rest of a small cell, which can cost more than on a wide face at this coverage. Only a metal atom that is added, bare or in a complex, may bond to spectators, and not if one of its ligands is their like. Any other bond to one counts as another species, and so as another step. Whether such a layer would form, or last at a process's temperature, isn't tested here. Each reactant and product is at its lowest found, in a cell of its own with the whole layer. But MoI4* was sought by landing the free molecule, so a lower form may lie behind a barrier. A path may pass through such a form, and the values still count from the given one.", "the_layer_alone_in_rev-vdW-DF2": {"copies_by_their_bonds": {"N to 1 Si": 5}}, "search": "The learned potential PET-MAD began 18 scans and 40 guesses with the bonds half made, tried tops in 80 further arrangements of the spectators, and refined the lowest. DFT tried 3 of its lowest paths, and a lower one may exist. Moves between sites, of the spectators too, are taken to be faster than the step.", "known_errors": ["Against 15 barriers of small molecules on Ru, Rh, Ir and NiAl, derived from measurements (three are those of functionals that match molecular beams, one of them RPBE), the mean absolute error was 0.41 eV (46% of the mean size) in rev-vdW-DF2, 0.50 (55%) in r²SCAN+rVV10, 0.35 (39%) in optB88-vdW and 0.16 (18%) in RPBE. On average rev-vdW-DF2 put the 7 from the gas 0.56 eV (77%) too low, the 5 splittings on the surface 0.29 eV (31%) too low and the 3 recombinations 0.28 eV (22%) too high. In rev-vdW-DF2, 29 differences between them of over 0.2 eV (0.87 on average) were 58% off, and 86% had the right sign. So rev-vdW-DF2 missed our pass mark (0.2 eV and 25%, with differences under 50% off and 85% right in sign). RPBE met it. Trends between faces are barely tested. No measured case had a halogen, a precursor or a large ligand, or was on Mo or a silicide.", "In all 26 whole reactions that were checked against tabulated enthalpies (of metal halides, carbonyls and RuO₄), all four methods put the way from the gaseous precursor to the film too far uphill, by a mean 1.6 to 1.9 eV a molecule (47% to 57% of the mean size). Their spread doesn't show this error, and how it's shared among the steps is unknown.", "That check is of clean faces. Among spectators only two values were checked, water's binding among O on Ru and CO's barrier to burning among O on Rh (with 0.44 of a layer, against the measured 0.5), and the mean absolute error was 0.18 eV (20% of the mean size) in rev-vdW-DF2, 0.33 (37%) in r²SCAN+rVV10, 0.18 (21%) in optB88-vdW and 0.27 (30%) in RPBE. These are too few for a pass.", "A lower arrangement may exist. A fragment that is no step's reactant has seldom had such a start.", "Of 161 random states and tops on covered faces, a search twice as long from another seed found one lower by over 0.1 eV for 29 (18%), by 1.12 eV at most, and only a higher one for 25. It found one for 1 of the 2 that had none.", "In 14 random cases with no spin in the narrower cells, VASP's r²SCAN+rVV10 gave the saddles' heights over their two ends within 0.008 eV of this program's on average (1.0% of their mean size), and 0.04 eV at worst."], "outcome": "The top is a saddle that was converged on DFT's forces, with a negative curvature along its mode. DFT relaxations from its two sides gave the structures before and after it. Those could stop at 0.05 eV/Å, so either may be a shelf and no true minimum.", "top_above_the_reactants_eV": {"covered": {"rev-vdW-DF2": 0.93, "r²SCAN+rVV10": 0.59, "optB88-vdW": 0.97, "RPBE": 1.6, "range": "1.01 eV, 99% of their mean size (0.38 eV without RPBE)"}}, "top_above_the_free_molecule_eV": {"covered": {"rev-vdW-DF2": 0.33, "r²SCAN+rVV10": -0.17, "optB88-vdW": 0.15, "RPBE": 2.2, "range": "2.37 eV, 333% of their mean size (0.50 eV without RPBE)", "signs": "differ"}}, "rates": {"about": "By transition-state theory, at kT/h over the highest in free energy of the top and the two sides, with no tunnelling, diffusion or count of equivalent paths. Where two fragments meet, a constant is per site, and is to be multiplied by both coverages. The adsorbate's atoms vibrate harmonically on a rigid slab, with imaginary modes and those under 50 cm⁻¹ raised to that, which understates the entropy of what is loosely bound. They leave out the layer's own vibrations and the entropy of its arrangements. The products apart have no energy here, so no rise to them is counted.", "°C": [200, 300, 400], "forward": {"rev-vdW-DF2_zero_point_change_to_the_top_eV": -0.01, "rev-vdW-DF2_prefactor_over_the_top_at_300_°C_per_s": "7.6e+11", "log10_rate_constant_per_s": {"rev-vdW-DF2": [2.0, 3.8, 5.0], "r²SCAN+rVV10": [5.7, 6.8, 7.5], "optB88-vdW": [1.6, 3.4, 4.7], "RPBE": [-5.1, -2.2, -0.1], "range": [10.8, 9.0, 7.6], "range_without_RPBE": [4.1, 3.4, 2.8]}}, "from_the_gas": {"about": "Of an ideal gas that is trapped at every collision, and then either leaves or takes this step, on 15 sites a nm². It assumes a free way to where the path begins, which may be a ready hole in the layer, so the real chance may be orders of magnitude lower.", "collisions_per_site_and_s_at_10_Pa": [3300.0, 3000.0, 2800.0], "log10_chance_per_collision_if_the_way_in_is_free": {"rev-vdW-DF2": [-9.9, -9.1, -8.5], "r²SCAN+rVV10": [-4.7, -4.8, -4.8], "optB88-vdW": [-8.0, -7.5, -7.2], "RPBE": [-29.9, -25.6, -22.5], "range": [25.2, 20.8, 17.7], "range_without_RPBE": [5.2, 4.3, 3.7]}}}, "in_rev-vdW-DF2": {"apart": {"MoI4*": "I to 1 Si", "I*": "I to 1 Si"}, "along_the_path": {"before": {"eV_against_the_top_on_the_structures_mesh": -0.86, "parting_Mo1–I3_Å": 2.64, "bonded": "I to 1 Si"}, "top": {"eV_against_the_top_on_the_structures_mesh": 0.0, "parting_Mo1–I3_Å": 4.5, "bonded": "I to 1 Si"}, "after": {"eV_against_the_top_on_the_structures_mesh": -0.02, "parting_Mo1–I3_Å": 4.67, "bonded": "I to 1 Si; Mo to a spectator's N; Mo to a spectator's H"}}, "at_the_top": {"bonds_to_the_slab_Å": {"I3–Si(s)": [2.56]}, "own_bonds_Å": {"Mo1–I2": 2.63, "Mo1–I4": 2.63, "Mo1–I5": 2.65}, "bader_charge_e": -0.42, "bader_charges_e": {"Mo1": 1.02, "I2": -0.33, "I3": -0.41, "I4": -0.34, "I5": -0.36}, "work_function_eV": {"the_layer_alone": 3.76, "with_it": 5.04}, "moment_of_the_cell_μB": 2.99, "wavenumbers_cm-1": "16 21 25 31 45 51 54 58 63 68 80 124 189 214 223", "to_the_nearest_spectators_Å": ["Mo1–H(l) 2.20", "I3–H(l) 2.87", "Mo1–N(l) 3.09"], "structure_Å": "Mo1 0.00 0.00 4.25; I2 2.18 0.40 5.68; I3 4.11 0.43 2.46; I4 -1.57 1.59 5.64; I5 -0.56 -2.36 5.30; Si(s) 4.44 0.23 -0.07; H(l) 0.86 1.69 3.15; H(l) 6.70 1.57 1.99; N(l) -1.90 -0.17 1.82"}}, "notes": ["On the clean face's lowest proposed path DFT found no saddle, as it only falls towards the products, so there is no top to compare.", "MoI4* is bound differently on the clean face (Mo to 1 Mo and 2 Si; I to 1 Si (×4)), so the two faces' values are of unlike states.", "In RPBE the reactant lies above the free molecule at this structure, so barriers and rates from that state mean little there."], "doubts": ["Some of these results are doubtful; see the notes after them."], "notes_on_the_results": {"doubts": ["On PET-MAD 11 of 56 starts of MoI4* broke up, so it may split where it reaches the slab, as most of those starts put it in a ready hole in the layer. Its state is only the lowest that stayed whole.", "In rev-vdW-DF2 2 of 5 starts of MoI4* on the clean face didn't stay as they were. The lowest of those became MoI2* + 2 I*, 1.99 eV below the given state, which may be short-lived.", "On PET-MAD 25 of 112 starts of MoI4* on the clean face broke up, so it may split as it lands. Its state is only the lowest that stayed whole.", "On a rigid slab the saddle has no imaginary mode, so its lowest one is left out of the rates."]}, "run_times": ["a search for a fragment's layers with the learned potential PET-MAD (165 atoms): 3,953 s on 16 vCPUs (AMD EPYC).", "anneals by molecular dynamics, and relaxations with a learned potential, and not DFT (129 atoms): 100 s on one shared H100.", "relaxations with a learned potential, and not DFT (129 atoms): 2 s on one shared H100.", "rev-vdW-DF2 relaxation of a slab in our DFT code, 5 runs (129 atoms): 160 to 367 s each on 16 vCPUs (AMD EPYC, Intel Xeon).", "rev-vdW-DF2 single point on a slab in our DFT code, with a search for lower electronic states, 3 runs (129 atoms): 46 to 996 s each on 16 vCPUs (AMD EPYC, Intel Xeon).", "a search for a fragment's poses with the learned potential PET-MAD (89 atoms): 1,385 s on 16 vCPUs (AMD EPYC).", "a search for a step's saddles with the learned potential PET-MAD, 2 runs (89 to 134 atoms): 1,209 to 3,927 s each on 16 vCPUs (AMD EPYC, Intel Xeon).", "a search for a fragment's poses among spectators with the learned potential PET-MAD (134 atoms): 1,726 s on 16 vCPUs (AMD EPYC).", "rev-vdW-DF2 search for a saddle and its ends in our DFT code, with the learned potential PET-MAD choosing the steps (134 atoms): 1,923 s on 16 vCPUs (AMD EPYC).", "r²SCAN+rVV10 single point on a slab in our DFT code, with a search for lower electronic states (129 atoms): 141 s on 16 vCPUs (AMD EPYC).", "optB88-vdW single point on a slab in our DFT code, with a search for lower electronic states (129 atoms): 152 s on 16 vCPUs (Intel Xeon).", "RPBE single point on a slab in our DFT code, with a search for lower electronic states (129 atoms): 55 s on 16 vCPUs (AMD EPYC).", "rev-vdW-DF2 single point on a slab in our DFT code, with a search for lower electronic states (134 atoms): 171 s on 32 vCPUs (AMD EPYC).", "r²SCAN+rVV10 single point on a slab in our DFT code, with a search for lower electronic states (134 atoms): 240 s on 32 vCPUs (AMD EPYC).", "optB88-vdW single point on a slab in our DFT code, with a search for lower electronic states (134 atoms): 93 s on 32 vCPUs (AMD EPYC).", "RPBE single point on a slab in our DFT code, with a search for lower electronic states (134 atoms): 114 s on 32 vCPUs (AMD EPYC).", "rev-vdW-DF2 force constants of an adsorbate by finite differences in our DFT code (134 atoms): 652 s on 16 vCPUs (AMD EPYC)."]}